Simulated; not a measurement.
{"formula": "ScCrTeO6", "space_group": "P-31c", "property": "infrared spectrum", "method": {"name": "r²SCAN+U (U = 1 eV on Cr), from the harmonic vibrations at Γ and the Born charges, with those charges from Berry phases, and with the electronic permittivity in HSE06", "program": "dft", "known_error": "In our tests of r²SCAN on 200 measured infrared and Raman lines of 41 crystals, half of the frequencies were within 1.6% and nine in ten within 7%, soft ones worst, but no intensity was compared with a measurement; none of those tests was on a magnet."}, "notes": ["In our tests HSE06's electronic permittivity was 5% below the measured one in MnO, and 7 to 25% below PBEsol+U's in four oxides.", "By symmetry, the optical modes are 3A1g + 8Eg, seen in Raman spectra alone; 5A2u + 9Eu, seen in infrared spectra alone; and 4A1u + 5A2g, seen in neither.", "Only a few kinds of bond are examined in naming a mode's motion, so it may also stretch others.", "The magnetic order has less symmetry than the atoms, and the modes are averaged over its domains, so any splitting that it causes is left out.", "The lines are at their harmonic, transverse frequencies. Stability away from Γ wasn't calculated. Intensities are areas, averaged over directions and for a mole of the formula as it's written. A relative one has the largest as 100, and is null where symmetry forbids the line. Brackets give the direction of the field that is absorbed. Only the main shares of the kinetic energy are given.", "The values leave out spin–orbit coupling.", "The remaining notes are on the crystal's structure and ground state.", "In our tests on oxides, the gap in r²SCAN with a U missed measured ones by 0.5 eV on average, and was about as often too wide as too narrow.", "r²SCAN+U can choose the wrong magnetic order, or give one to a crystal that really has none."], "structure": {"cell": {"a": 5.056, "c": 9.101}, "sites": [["Sc", "2b", 0, 0, 0], ["Cr", "2c", "1/3", "2/3", 0.25], ["Te", "2d", "2/3", "1/3", 0.25], ["O", "12i", 0.0085, 0.3537, 0.6341]], "relaxed_in": "r²SCAN+U (U = 1 eV on Cr)", "starting_structure": "a calculated one from the Open Quantum Materials Database"}, "values": {"infrared_active_lines": 14, "strongest_line_cm-1": 480, "its_intensity_km_per_mol": 2297, "total_intensity_km_per_mol": 8040, "highest_polar_longitudinal_frequency_cm-1": 767, "lines": [{"frequency_cm-1": 121, "symmetry": "Eg", "relative_intensity": null, "raman_active": true, "kinetic_energy": "Te 50%, O 30%, Cr 20%"}, {"frequency_cm-1": 162, "symmetry": "A2g", "relative_intensity": null, "raman_active": false, "kinetic_energy": "Te 72%, O 24%"}, {"frequency_cm-1": 205, "symmetry": "Eu (⊥ c)", "relative_intensity": 2, "raman_active": false, "kinetic_energy": "Sc 85%"}, {"frequency_cm-1": 205, "symmetry": "A2g", "relative_intensity": null, "raman_active": false, "kinetic_energy": "Cr 74%, O 15%"}, {"frequency_cm-1": 208, "symmetry": "A2u (∥ c)", "relative_intensity": 7, "raman_active": false, "kinetic_energy": "Cr 51%, Te 30%"}, {"frequency_cm-1": 237, "symmetry": "A2u (∥ c)", "relative_intensity": 16, "raman_active": false, "kinetic_energy": "Sc 50%, O 41%"}, {"frequency_cm-1": 245, "symmetry": "Eu (⊥ c)", "relative_intensity": 28, "raman_active": false, "kinetic_energy": "Sc 72%, O 20%"}, {"frequency_cm-1": 249, "symmetry": "Eu (⊥ c)", "relative_intensity": 15, "raman_active": false, "kinetic_energy": "O 76%, Sc 19%"}, {"frequency_cm-1": 297, "symmetry": "Eg", "relative_intensity": null, "raman_active": true, "kinetic_energy": "O 90%"}, {"frequency_cm-1": 315, "symmetry": "A2u (∥ c)", "relative_intensity": 16, "raman_active": false, "kinetic_energy": "O 61%, Sc 29%"}, {"frequency_cm-1": 320, "symmetry": "A1u", "relative_intensity": null, "raman_active": false, "kinetic_energy": "Sc 90%"}, {"frequency_cm-1": 350, "symmetry": "Eu (⊥ c)", "relative_intensity": 30, "raman_active": false, "kinetic_energy": "O 77%, Te 18%"}, {"frequency_cm-1": 352, "symmetry": "A2g", "relative_intensity": null, "raman_active": false, "kinetic_energy": "O 92%"}, {"frequency_cm-1": 368, "symmetry": "Eg", "relative_intensity": null, "raman_active": true, "kinetic_energy": "O 65%, Te 30%"}, {"frequency_cm-1": 383, "symmetry": "A1u", "relative_intensity": null, "raman_active": false, "kinetic_energy": "O 98%"}, {"frequency_cm-1": 386, "symmetry": "Eu (⊥ c)", "relative_intensity": 0, "raman_active": false, "kinetic_energy": "Cr 54%, Te 23%, O 18%"}, {"frequency_cm-1": 394, "symmetry": "Eg", "relative_intensity": null, "raman_active": true, "kinetic_energy": "Cr 53%, O 40%"}, {"frequency_cm-1": 424, "symmetry": "A1g", "relative_intensity": null, "raman_active": true, "kinetic_energy": "O 100%"}, {"frequency_cm-1": 480, "symmetry": "Eu (⊥ c)", "relative_intensity": 100, "raman_active": false, "kinetic_energy": "O 82%, Cr 17%", "motion": "stretches Cr–O"}, {"frequency_cm-1": 494, "symmetry": "Eg", "relative_intensity": null, "raman_active": true, "kinetic_energy": "O 92%", "motion": "stretches Cr–O"}, {"frequency_cm-1": 507, "symmetry": "Eu (⊥ c)", "relative_intensity": 39, "raman_active": false, "kinetic_energy": "O 93%", "motion": "stretches Cr–O"}, {"frequency_cm-1": 516, "symmetry": "Eg", "relative_intensity": null, "raman_active": true, "kinetic_energy": "O 93%", "motion": "stretches Cr–O"}, {"frequency_cm-1": 520, "symmetry": "A2u (∥ c)", "relative_intensity": 29, "raman_active": false, "kinetic_energy": "O 68%, Cr 26%", "motion": "stretches Cr–O"}, {"frequency_cm-1": 538, "symmetry": "A2g", "relative_intensity": null, "raman_active": false, "kinetic_energy": "O 87%", "motion": "stretches Cr–O"}, {"frequency_cm-1": 580, "symmetry": "A1g", "relative_intensity": null, "raman_active": true, "kinetic_energy": "O 100%", "motion": "stretches Cr–O"}, {"frequency_cm-1": 584, "symmetry": "Eu (⊥ c)", "relative_intensity": 10, "raman_active": false, "kinetic_energy": "O 99%", "motion": "stretches Te–O"}, {"frequency_cm-1": 595, "symmetry": "A1u", "relative_intensity": null, "raman_active": false, "kinetic_energy": "O 98%", "motion": "stretches Cr–O"}, {"frequency_cm-1": 597, "symmetry": "Eg", "relative_intensity": null, "raman_active": true, "kinetic_energy": "O 98%", "motion": "stretches Te–O"}, {"frequency_cm-1": 599, "symmetry": "A2u (∥ c)", "relative_intensity": 36, "raman_active": false, "kinetic_energy": "O 87%", "motion": "stretches Te–O"}, {"frequency_cm-1": 661, "symmetry": "Eu (⊥ c)", "relative_intensity": 22, "raman_active": false, "kinetic_energy": "O 94%", "motion": "stretches Te–O"}, {"frequency_cm-1": 663, "symmetry": "Eg", "relative_intensity": null, "raman_active": true, "kinetic_energy": "O 94%", "motion": "stretches Te–O"}, {"frequency_cm-1": 720, "symmetry": "A1g", "relative_intensity": null, "raman_active": true, "kinetic_energy": "O 100%", "motion": "stretches Te–O"}, {"frequency_cm-1": 720, "symmetry": "A1u", "relative_intensity": null, "raman_active": false, "kinetic_energy": "O 94%", "motion": "stretches Te–O"}, {"frequency_cm-1": 749, "symmetry": "A2g", "relative_intensity": null, "raman_active": false, "kinetic_energy": "O 81%", "motion": "stretches Te–O"}]}, "ground_state": {"method": "r²SCAN+U", "program": "dft", "energy_above_hull_meV_per_atom": 21, "magnetic_order": "antiferromagnetic"}, "notes_on_the_results": {"notes": ["The Born charges, as means over directions and each element's atoms, are 4.44 for Sc, 3.01 for Cr, 5.29 for Te and −2.12 for O. A line's dipole needn't follow from the mean Born charges, since their principal values run from 2.13 to 3.45 for Cr and from −2.91 to −1.12 for O."]}, "run_times": {"this_property": ["r²SCAN+U finite-difference Γ-point phonons with their ground state (36 atoms, 45 k-points, spin-polarised): 22 min on 16 vCPUs (AMD EPYC).", "r²SCAN+U single point with Berry-phase polarisation, 28 runs (36 atoms, 96 k-points, spin-polarised): 43 s to 2.3 min each on 16 vCPUs, summing to 42 min.", "HSE06 single point (36 atoms, 12 k-points, spin-polarised): 51 s on 16 vCPUs (AMD EPYC).", "HSE06 DFPT permittivity and Born charges with their ground state (36 atoms, 12 k-points, further k-points of its own for the field's response, spin-polarised): 7.2 min on 32 vCPUs (AMD EPYC).", "Together these used 21 vCPU-hours."]}}